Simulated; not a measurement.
{"formula": "CaZn3F8", "space_group": "Cm", "property": "piezoelectric response", "method": {"name": "r²SCAN, from the Berry phases and stresses of strained cells, the Born charges and the vibrations at Γ, at 0 K", "program": "dft", "known_error": "In our tests of r²SCAN on three crystals like wurtzite, d₃₃ was 2 to 20% from the measured one, and a soft crystal's coefficients, or those whose electrons' and atoms' parts largely cancel, can be much further off."}, "notes": ["The coefficients are the independent ones of one domain, in Voigt's notation, with x along a and y in the plane of a and b. e is for a held strain, and d for a free crystal. Both change sign in the inverted crystal.", "The remaining notes are on the crystal's structure and ground state.", "The gap of a halide in r²SCAN is typically 25 to 35% too narrow, by our tests."], "structure": {"cell": {"a": 12.441, "b": 3.9, "c": 6.498, "beta": 95.26}, "sites": [["Ca", "2a", 0, 0, 0], ["Zn", "2a", 0.1715, 0, 0.5673], ["Zn", "2a", 0.282, 0, 0.1366], ["Zn", "2a", 0.4728, 0, 0.5203], ["F", "2a", 0.1365, 0, 0.2487], ["F", "2a", 0.1794, 0, 0.8729], ["F", "2a", 0.3141, 0, 0.462], ["F", "2a", 0.4589, 0, 0.2098], ["F", "2a", 0.4603, 0, 0.8263], ["F", "2a", 0.6403, 0, 0.5563], ["F", "2a", 0.819, 0, 0.0864], ["F", "2a", 0.9989, 0, 0.5697]], "relaxed_in": "r²SCAN", "starting_structure": "a calculated one from the Alexandria database"}, "values": {"largest_longitudinal_e_C_per_m2": 0.96, "largest_longitudinal_d_pC_per_N": 10.0, "largest_shear_d_pC_per_N": 11.4, "size_of_hydrostatic_d_pC_per_N": 7.0, "largest_longitudinal_g_mV_m_per_N": 113, "largest_thickness_coupling_k2_percent": 8.8, "largest_shear_thickness_coupling_k2_percent": 3.4, "largest_clamped_film_e31f_C_per_m2": 0.38, "largest_harvesting_figure_GPa": 2.1, "e_C_per_m2": {"e11": -0.44, "e12": -0.14, "e13": -0.31, "e15": 0.07, "e24": -0.1, "e26": 0.03, "e31": 0.32, "e32": -0.02, "e33": 0.77, "e35": -0.25}, "d_pC_per_N": {"d11": -4.3, "d12": 1.3, "d13": -1.2, "d15": 3.2, "d24": -4.6, "d26": 1.6, "d31": 2.3, "d32": -2.6, "d33": 5.8, "d35": -10.5}, "elastic_constants_GPa": {"C11": 111, "C12": 66.7, "C13": 48.3, "C22": 146, "C23": 53.8, "C33": 143, "C44": 22.9, "C55": 23.6, "C66": 22.7, "C15": 3.9, "C25": 10.3, "C35": 3.2, "C46": 1.1}}, "ground_state": {"method": "r²SCAN", "program": "dft", "energy_above_hull_meV_per_atom": 58, "magnetic_order": "none"}, "notes_on_the_results": {"notes": ["The longitudinal e is largest in size along (x, y, z) = (−0.44, 0.00, 0.90), at +0.96 C/m². Of that, −0.05 comes from the electrons with the atoms held, and +1.01 from the atoms' shifts.", "A plate's most nearly longitudinal thickness vibration has a coupling k² of up to 8.8%, with the plate's normal along (x, y, z) = (−0.64, 0.00, 0.77). Along it, the static permittivity with the cell held is 9.0, and the stiffness against stretching is 108 GPa. A shear thickness vibration's k² is up to 3.4%, with the normal along (x, y, z) = (0.11, 0.00, 0.99). Its motion is along (x, y, z) = (1.00, 0.00, −0.08), with an e of 0.26 C/m² in size and a stiffness at zero field of 24.6 GPa. The static permittivity along that normal is 8.8.", "In a film that its substrate holds in the plane, the transverse coefficient e₃₁,f, which is the charge on its faces for a stretch in the plane, is up to 0.38 C/m² in size, with the film's normal along (x, y, z) = (−0.16, 0.89, 0.44). With that normal, e₃₁,f is +0.38 C/m² for a stretch along (x, y, z) = (−0.46, −0.46, 0.76), against +0.13 for one across that. Of the +0.38, −0.04 comes from the electrons with the atoms held, and +0.42 from the atoms' shifts. The harvesting figure e₃₁,f²/ε is up to 2.1 GPa, with the normal along (x, y, z) = (−0.16, 0.90, 0.41), where e₃₁,f is 0.37 C/m² in size and the film's relative permittivity is 7.4.", "In size, the largest longitudinal d is 10.0 pC/N, along (x, y, z) = (−0.58, 0.00, 0.82). The largest voltage coefficient g of a plate with electrodes on its faces, which is d over the free crystal's permittivity, both along its normal, is 113 mV m/N, along (x, y, z) = (−0.64, 0.00, 0.77). The largest shear coefficient of any cut is 11.4 pC/N in size, with the field along (x, y, z) = (−0.28, 0.50, 0.82), and the shear in a plane that contains the field. The hydrostatic coefficient, which is the polarisation that an equal pressure on all sides gives, is 7.0 pC/N in size."]}, "run_times": {"this_property": ["r²SCAN DFPT Γ-point phonons, permittivity and Born charges with their ground state (12 atoms, 60 k-points, further k-points of its own for the field's response): 17 s on 16 vCPUs (AMD EPYC).", "r²SCAN single point with Berry-phase polarisation, 5 runs (12 atoms, 196 k-points): 35 to 37 s each on 4 vCPUs (Intel Xeon), summing to 3.0 min.", "r²SCAN single point with Berry-phase polarisation, 4 runs (12 atoms, 196 k-points): 13 to 25 s each on 16 vCPUs (Intel Xeon), summing to 68 s.", "Together these used 35 vCPU-minutes."]}}